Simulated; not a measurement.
{"formula": "Ag2PbInF8", "space_group": "P-1", "property": "electric field gradients and quadrupole couplings", "method": {"name": "r²SCAN", "program": "dft", "known_error": "In our tests on 74 crystals, none a known magnet or with a U, 83 quadrupole couplings lay typically 10% from the measured ones, but small ones can be far off, and in four salts with nearly degenerate d orbitals Fe's Mössbauer splittings were mostly 1.6 to 3 times too large."}, "notes": ["The gradients are for atoms at rest. Vzz is the tensor's principal value of largest size. A coupling is the size of eQVzz/h, for the isotope's tabulated quadrupole moment Q (Stone, IAEA, INDC(NDS)-0833, 2021). A site's number counts its element's sites in the structure's order.", "Spin–orbit coupling is left out, which can move the gradients at and beside Pb and In. In our tests it moved some heavy elements' by next to nothing, and Bi's in Bi₂Se₃ by over half.", "We haven't compared a gradient at Pb with measurement, so the known error doesn't cover it.", "The gradients are those of the magnetic state, whose order, uneven filling of the orbitals or slight distortion can give a site a gradient or an asymmetry that the structure's symmetry forbids. Where it makes a site's atoms differ, the largest is given. An NQR line leaves out the hyperfine field of that order, which would split it.", "The remaining notes are on the crystal's structure and ground state.", "r²SCAN can choose the wrong magnetic order, or give one to a crystal that really has none."], "caution": "Some of these results are doubtful; see the notes after them.", "structure": {"cell": {"a": 4.272, "b": 5.478, "c": 7.5, "alpha": 92.6, "beta": 89.68, "gamma": 94.3}, "sites": [["Ag", "2i", 0.4822, 0.4954, 0.7452], ["Pb", "1a", 0, 0, 0], ["In", "1b", 0, 0, 0.5], ["F", "2i", 0.0683, 0.7668, 0.2751], ["F", "2i", 0.0633, 0.7642, 0.7075], ["F", "2i", 0.4284, 0.2288, 0.51], ["F", "2i", 0.4978, 0.2637, 0.0115]], "relaxed_in": "r²SCAN", "starting_structure": "a calculated one from the Alexandria database"}, "values": {"sites": {"Ag": {"Vzz_1e21_V_per_m2": -8.77, "asymmetry": 0.95}, "Pb": {"Vzz_1e21_V_per_m2": 9.51, "asymmetry": 0.36}, "In": {"Vzz_1e21_V_per_m2": 11.9, "asymmetry": 0.22, "Vzz_axis": "at 66° to its shortest bond (to F)", "isotope": "115In", "quadrupole_coupling_size_MHz": 222, "highest_NQR_line_MHz": 36.9}, "F1": {"Vzz_1e21_V_per_m2": 6.52, "asymmetry": 0.35}, "F2": {"Vzz_1e21_V_per_m2": 6.87, "asymmetry": 0.43}, "F3": {"Vzz_1e21_V_per_m2": 6.17, "asymmetry": 0.92}, "F4": {"Vzz_1e21_V_per_m2": 7.46, "asymmetry": 0.21}}}, "ground_state": {"method": "r²SCAN", "program": "dft", "energy_above_hull_meV_per_atom": 44, "magnetic_order": "ferromagnetic", "kind_of_order_is_decided_in_this_method": false}, "notes_on_the_results": {"notes": ["By Löwdin's projections, In's p orbital along the axis of Vzz holds 0.31 electrons, and the two across it 0.35 each on average. These counts move charge from anions to cations, so they compare only between sites with like neighbours, and to about 0.03 electron. In our tests an imbalance of under 0.2 electron followed the gradient poorly.", "Where the asymmetry is near 1, Vzz's sign and axis say little.", "The remaining notes are on the crystal's structure and ground state.", "The magnetic order is undecided, since the lowest states are too close to rank with confidence.", "Without a U, the gap in r²SCAN of a compound with moments on an open d shell can be several times too narrow."]}, "run_times": {"this_property": ["r²SCAN single point with electric field gradients, 2 runs (12 atoms, spin-polarised): 2.2 min (540 k-points) and 3.1 min (1,120 k-points) on 16 vCPUs (Intel Xeon).", "r²SCAN single point (12 atoms, 576 k-points, spin-polarised): 1.8 min on 16 vCPUs (Intel Xeon).", "Together these used 1.9 vCPU-hours."]}}